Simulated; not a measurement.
{"material": "amorphous SiO₂/largely crystalline HfO₂ with an oxide layer of 75% Sr and 25% La", "family": "dipole layers between amorphous silica and largely crystalline hafnia", "design": {"dopant": "La", "codopant": "Sr", "share": 75}, "added_cations_1e14_per_cm2": {"La": 1.81, "Sr": 5.44}, "method": "Learned potentials made this structure. NEP89 quenched the two films, and PET-MAD relaxed them, and then, with every mass set to 25 u, melted the middle of the stack at 5000 K, held it at 3200 K for 4.5 ps, cooled it to 1400 K in 9 ps and then to 100 K, and relaxed it. r²SCAN at 500 eV (PAW, Γ point, dipole correction) then relaxed it for up to 12 steps, towards 0.12 eV/Å. Atoms tagged 0 stayed where the potentials put them, and those tagged 2 moved as one body. The undoped stacks' and crystalline oxides' values were calculated beforehand in the DFT code, with the same PAW files. A threshold shift is the vacuum step of a blank, which is the same stack with a layer of HfO₂, less this stack's.", "check_against_measurements": "This method missed its check: for six elements, differences between mean shifts were 0.32 V off, where 0.25 was allowed and predicting no change gives 0.44. That supports a large change's direction, and not its size. The other quantities are unchecked. Measured with Sr alone, in other stacks: the most negative of five caps of unknown dose (Kirsch et al., Applied Physics Letters, 2008), whose shifts were 0.25 to 0.6 V in size (Sivasubramani et al., VLSI Symposium 2007).", "limits": "There is no silicon channel, gate metal or fixed charge, and the layer was put at the interface by hand. The potentials have no explicit long-range electrostatics. PET-MAD's energies favour large dipoles more than r²SCAN's do, so it probably exaggerates differences between layers. The slab's free faces can set its gap. The melt's height is fixed by an assumed volume for each oxide, which the added thickness mostly repeats.", "note": "This is one small glass. Its step scatters from glass to glass by 0.6 to 1.2 V, depending on the layer, so only the mean of many is a prediction. A state's shares are as the DFT code divides it among the atoms, and another division would give other shares.", "zero_of_the_shifts": "The blank only adds HfO₂ to HfO₂, which should shift nothing, yet its vacuum step lies 0.26 ± 0.05 V from that of the stack with no layer, for an unknown cause. So the zero of these shifts is unsure by about that much, and those from the blank were mostly more negative than the measured ones.", "threshold_shift_of_all_cells_V": {"mean": -1.017, "standard_error": 0.077, "cells": 128, "mean_from_the_stack_with_no_layer": -0.752}, "r2SCAN": {"vacuum_step_hafnia_less_silica_eV": -0.196, "slab_gap_eV": 3.784, "highest_filled_state_shares": {"O": 0.95, "Si": 0.01, "Hf": 0.03, "La": 0.0, "Sr": 0.01}, "lowest_empty_state_shares": {"O": 0.61, "Si": 0.15, "Hf": 0.01, "La": 0.14, "Sr": 0.09}, "threshold_shift_V": -2.189, "largest_force_left_eV_per_angstrom": 0.069, "dopants": {"La": {"effective_coordination_number": 5.03, "oxygen_bond_angstrom": 2.395, "share_of_its_oxygens_on_Si": 0.7, "share_of_its_oxygens_on_Hf": 0.3}, "Sr": {"effective_coordination_number": 4.52, "oxygen_bond_angstrom": 2.53, "share_of_its_oxygens_on_Si": 0.6, "share_of_its_oxygens_on_Hf": 0.45}}, "Si_O_Si_bridges": 41, "oxygens_on_one_Si": 14, "O_O_bonds": 0}, "structure_from_the_learned_potentials": {"cell_angstrom": [10.5, 10.5, 29.0], "elements": "O Si Si Si O O O Si O O O Si Si O Si O Si Si Si O Si O O Si O O O Si Si O O O O O Si O O Si O O Si O O O O Si O O Si O O O O Si O Si O O O Si Si O O Si O O O O O O O O Hf O O Hf O O O O Hf O O Hf Hf O Hf O O O Hf O Hf O O O O O Hf O Hf O O O Hf O O Hf O O Hf Hf O O Hf O O O O Hf Hf O O O O Hf O Hf O O Hf O O O Hf O O O Hf O Hf O O Hf La O Sr Sr La O O O O Sr Sr Sr O O O Sr O", "tags": "11100011111001000110111001011001110001011000001100101011000001110010000121212211121221122211111221212111221211112122221122111122221211222222112111111111111111111", "positions_angstrom": [[3.584, 3.413, 12.096], [3.396, 4.696, 11.09], [6.768, 6.881, 8.974], [1.159, 3.825, 5.873], [6.919, 7.622, 5.889], [6.469, 1.469, 6.11], [9.837, 4.268, 9.815], [8.19, 4.291, 10.25], [10.216, 10.242, 12.436], [7.869, 0.376, 11.063], [4.191, 8.918, 10.787], [8.874, 3.632, 6.198], [10.361, 4.846, 8.374], [4.586, 1.301, 13.325], [3.841, 4.795, 5.677], [1.033, 4.197, 7.46], [7.846, 0.888, 6.787], [7.208, 1.18, 9.805], [4.297, 10.345, 9.965], [4.77, 3.497, 5.278], [9.956, 3.663, 16.393], [10.113, 1.023, 10.149], [3.079, 4.966, 14.647], [8.081, 8.376, 6.772], [1.217, 0.791, 8.11], [0.37, 6.508, 13.162], [1.856, 8.238, 7.29], [4.511, 5.749, 14.92], [0.555, 10.479, 9.354], [8.982, 2.022, 6.492], [10.392, 9.069, 8.742], [3.982, 6.288, 11.426], [6.235, 7.334, 10.425], [8.988, 3.764, 15.123], [2.26, 1.358, 7.007], [3.602, 4.779, 7.276], [3.718, 9.927, 8.5], [9.316, 0.885, 11.621], [2.317, 4.683, 5.084], [7.484, 2.806, 9.98], [3.525, 1.763, 12.244], [7.567, 8.204, 8.332], [1.594, 2.268, 5.858], [10.159, 4.002, 5.247], [4.715, 6.122, 5.355], [6.066, 3.047, 6.161], [1.831, 5.021, 11.023], [5.72, 0.567, 9.767], [0.318, 7.854, 7.766], [0.245, 6.421, 8.54], [1.483, 9.883, 10.602], [8.157, 9.908, 6.231], [1.947, 1.279, 12.658], [4.162, 3.597, 8.218], [8.195, 4.753, 11.779], [5.013, 7.659, 11.444], [7.372, 3.883, 5.637], [3.384, 2.216, 7.819], [7.768, 0.681, 8.373], [3.17, 9.232, 7.124], [5.41, 7.195, 6.365], [4.103, 4.146, 9.724], [7.532, 5.499, 9.33], [1.362, 10.286, 12.268], [5.585, 6.609, 7.88], [2.811, 0.039, 6.23], [3.546, 1.038, 10.766], [9.612, 7.793, 6.645], [8.996, 4.578, 7.521], [4.389, 8.449, 6.433], [5.712, 3.369, 7.733], [5.656, 8.065, 12.828], [4.234, 10.485, 23.487], [1.808, 5.285, 20.24], [5.706, 10.486, 22.102], [3.388, 10.402, 19.755], [2.941, 8.743, 23.859], [8.226, 6.985, 21.908], [9.914, 10.167, 18.579], [7.34, 0.42, 18.078], [0.667, 1.56, 18.566], [8.23, 3.486, 21.909], [6.609, 8.901, 16.351], [4.234, 3.486, 23.49], [6.818, 5.239, 22.393], [1.986, 0.019, 18.184], [0.532, 5.313, 18.636], [5.701, 6.987, 22.1], [0.135, 1.735, 23.91], [0.134, 8.737, 23.912], [5.677, 1.74, 18.093], [9.582, 1.912, 19.748], [8.266, 3.544, 19.713], [1.643, 3.421, 18.426], [5.413, 1.835, 16.161], [2.981, 10.487, 21.901], [5.382, 8.735, 23.915], [1.846, 8.694, 20.151], [9.486, 3.486, 23.49], [4.311, 5.23, 19.867], [1.568, 5.24, 22.388], [0.436, 8.633, 16.309], [9.432, 4.009, 17.928], [4.354, 1.685, 19.852], [1.571, 1.738, 22.387], [0.45, 6.989, 22.097], [4.611, 7.12, 18.129], [6.821, 1.736, 22.395], [4.731, 10.309, 18.118], [1.93, 6.871, 18.098], [5.948, 8.631, 18.193], [8.301, 6.798, 19.794], [5.706, 3.487, 22.103], [7.016, 5.196, 20.269], [1.57, 8.738, 22.385], [0.455, 10.488, 22.096], [0.133, 5.237, 23.912], [5.379, 5.237, 23.916], [7.408, 8.779, 19.971], [3.185, 3.427, 19.793], [9.484, 6.987, 23.489], [8.232, 10.48, 21.909], [9.569, 5.149, 20.076], [4.314, 3.43, 18.111], [7.084, 1.786, 20.292], [8.316, 0.227, 19.779], [2.979, 3.488, 21.906], [9.489, 10.484, 23.489], [8.192, 5.239, 23.863], [8.195, 1.738, 23.864], [0.829, 8.688, 18.245], [2.939, 5.242, 23.859], [7.105, 6.734, 18.221], [6.869, 3.501, 18.245], [6.82, 8.736, 22.393], [2.974, 6.996, 21.903], [0.454, 3.489, 22.097], [2.942, 1.739, 23.858], [4.231, 6.988, 23.488], [5.383, 1.736, 23.915], [3.296, 7.029, 19.743], [1.838, 1.666, 20.269], [8.192, 8.736, 23.866], [5.608, 5.207, 18.255], [1.434, 7.272, 11.464], [3.955, 7.287, 15.06], [7.528, 6.546, 13.172], [0.001, 4.028, 12.714], [1.595, 6.844, 15.236], [0.63, 4.866, 16.386], [9.167, 2.141, 12.536], [0.112, 2.13, 16.608], [2.041, 9.037, 12.999], [3.1, 3.109, 16.106], [8.799, 10.01, 16.323], [4.84, 9.548, 14.718], [9.946, 7.24, 18.711], [5.103, 5.11, 16.317], [5.702, 5.324, 13.888], [6.604, 3.059, 14.382], [4.458, 8.698, 20.084]]}, "structure_after_r2SCAN": {"cell_angstrom": [10.5, 10.5, 29.0], "elements": "O Si Si Si O O O Si O O O Si Si O Si O Si Si Si O Si O O Si O O O Si Si O O O O O Si O O Si O O Si O O O O Si O O Si O O O O Si O Si O O O Si Si O O Si O O O O O O O O Hf O O Hf O O O O Hf O O Hf Hf O Hf O O O Hf O Hf O O O O O Hf O Hf O O O Hf O O Hf O O Hf Hf O O Hf O O O O Hf Hf O O O O Hf O Hf O O Hf O O O Hf O O O Hf O Hf O O Hf La O Sr Sr La O O O O Sr Sr Sr O O O Sr O", "tags": "11100011111001000110111001011001110001011000001100101011000001110010000121212211121221122211111221212111221211112122221122111122221211222222112111111111111111111", "positions_angstrom": [[3.472, 3.413, 12.002], [3.382, 4.752, 11.038], [6.76, 6.89, 8.961], [1.159, 3.825, 5.873], [6.919, 7.622, 5.889], [6.469, 1.469, 6.11], [9.804, 4.286, 9.813], [8.141, 4.312, 10.234], [10.204, 10.293, 12.427], [7.868, 0.389, 11.048], [4.195, 9.008, 10.84], [8.874, 3.632, 6.198], [10.361, 4.846, 8.374], [4.742, 1.275, 12.859], [3.841, 4.795, 5.677], [1.033, 4.197, 7.46], [7.846, 0.888, 6.787], [7.195, 1.192, 9.797], [4.282, 10.379, 9.948], [4.77, 3.497, 5.278], [9.756, 3.868, 15.825], [10.105, 1.05, 10.123], [2.91, 5.122, 14.085], [8.081, 8.376, 6.772], [1.217, 0.791, 8.11], [0.155, 6.636, 12.748], [1.856, 8.238, 7.29], [4.375, 5.84, 14.36], [0.542, 10.495, 9.343], [8.982, 2.022, 6.492], [10.392, 9.069, 8.742], [3.915, 6.375, 11.31], [6.175, 7.38, 10.342], [8.72, 4.126, 14.631], [2.26, 1.358, 7.007], [3.602, 4.779, 7.276], [3.718, 9.927, 8.5], [9.314, 0.916, 11.592], [2.317, 4.683, 5.084], [7.458, 2.817, 9.956], [3.504, 1.77, 12.02], [7.567, 8.204, 8.332], [1.594, 2.268, 5.858], [10.159, 4.002, 5.247], [4.715, 6.122, 5.355], [6.066, 3.047, 6.161], [1.82, 5.038, 10.828], [5.7, 0.612, 9.771], [0.318, 7.854, 7.766], [0.245, 6.421, 8.54], [1.452, 9.891, 10.577], [8.157, 9.908, 6.231], [2.026, 1.197, 12.626], [4.162, 3.597, 8.218], [8.093, 4.745, 11.758], [5.028, 7.688, 11.426], [7.372, 3.883, 5.637], [3.384, 2.216, 7.819], [7.768, 0.681, 8.373], [3.17, 9.232, 7.124], [5.41, 7.195, 6.365], [4.151, 4.167, 9.712], [7.528, 5.514, 9.294], [1.342, 10.249, 12.242], [5.585, 6.609, 7.88], [2.811, 0.039, 6.23], [3.407, 1.118, 10.523], [9.612, 7.793, 6.645], [8.996, 4.578, 7.521], [4.389, 8.449, 6.433], [5.712, 3.369, 7.733], [5.79, 8.108, 12.738], [4.118, 10.611, 22.829], [1.699, 5.413, 19.572], [5.59, 10.612, 21.444], [3.28, 10.509, 19.1], [2.826, 8.869, 23.201], [8.111, 7.111, 21.25], [9.808, 10.328, 17.955], [7.251, 0.57, 17.428], [0.546, 1.714, 17.922], [8.114, 3.612, 21.251], [6.663, 8.984, 15.771], [4.118, 3.612, 22.832], [6.702, 5.365, 21.736], [1.872, 0.182, 17.52], [0.411, 5.483, 18.012], [5.586, 7.113, 21.442], [0.019, 1.861, 23.252], [0.019, 8.863, 23.254], [5.571, 1.853, 17.492], [9.462, 2.058, 19.098], [8.151, 3.677, 19.087], [1.537, 3.551, 17.74], [5.263, 1.94, 15.567], [2.865, 10.613, 21.243], [5.266, 8.861, 23.257], [1.74, 8.841, 19.496], [9.37, 3.612, 22.832], [4.192, 5.355, 19.252], [1.452, 5.366, 21.73], [0.275, 8.844, 15.71], [9.294, 4.206, 17.358], [4.226, 1.787, 19.2], [1.456, 1.864, 21.729], [0.334, 7.115, 21.439], [4.552, 7.236, 17.529], [6.706, 1.862, 21.737], [4.646, 10.378, 17.46], [1.822, 7.041, 17.428], [5.917, 8.734, 17.579], [8.206, 6.916, 19.15], [5.59, 3.613, 21.445], [6.891, 5.324, 19.605], [1.454, 8.864, 21.727], [0.339, 10.614, 21.438], [0.017, 5.363, 23.254], [5.264, 5.363, 23.258], [7.31, 8.903, 19.301], [3.053, 3.556, 19.147], [9.368, 7.113, 22.832], [8.116, 10.606, 21.251], [9.468, 5.296, 19.475], [4.227, 3.558, 17.515], [6.958, 1.912, 19.635], [8.207, 0.373, 19.129], [2.863, 3.614, 21.248], [9.373, 10.61, 22.831], [8.077, 5.365, 23.205], [8.079, 1.864, 23.206], [0.698, 8.86, 17.629], [2.823, 5.368, 23.201], [7.047, 6.818, 17.552], [6.774, 3.602, 17.604], [6.704, 8.862, 21.735], [2.859, 7.122, 21.246], [0.338, 3.615, 21.439], [2.827, 1.865, 23.2], [4.115, 7.114, 22.83], [5.267, 1.862, 23.258], [3.204, 7.162, 19.097], [1.702, 1.808, 19.61], [8.077, 8.862, 23.208], [5.52, 5.316, 17.672], [1.371, 7.288, 11.148], [3.885, 7.387, 14.558], [7.577, 6.517, 13.428], [-0.068, 4.165, 12.566], [1.543, 7.08, 14.763], [0.459, 5.024, 15.76], [9.135, 2.17, 12.505], [-0.166, 2.303, 15.971], [1.974, 8.957, 12.915], [3.041, 3.234, 15.518], [8.761, 10.331, 15.622], [4.815, 9.696, 14.364], [9.857, 7.387, 18.108], [4.993, 5.202, 15.734], [5.52, 5.355, 13.302], [6.534, 3.109, 13.708], [4.35, 8.824, 19.472]]}, "run_times": ["melt and quench of 2 cells with the learned potential PET-MAD, 64 runs (161 atoms): 2,054 to 5,359 s each on 4 vCPUs (AMD EPYC, Intel Xeon).", "r²SCAN relaxation, 128 runs (161 atoms): 134 to 1,491 s each on 16 vCPUs (AMD EPYC, Intel Xeon).", "HSE06 single point, 4 runs (161 atoms): 350 to 534 s each on 16 vCPUs (AMD EPYC)."]}